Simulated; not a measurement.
{"formula": "ZnIn4P4S", "space_group": "R3m", "property": "surface energy and band edges", "of": {"face": "(1 0 -1 4)", "terminations": ["half a plane of ZnP, with InP at 0.71 Å beneath it as cut", "half a plane of ZnP, with InP at 0.64 Å beneath it as cut"]}, "method": {"name": "r²SCAN+rVV10 on a slab", "program": "dft"}, "notes": ["The cut leaves half of one plane on each side, and a face that ends in a whole plane can have very different values.", "The cut breaks 8.4 In–P (2.52 to 2.56 Å), 2.1 Zn–S (2.49 Å) and 0.7 Zn–P (2.31 Å) bonds per nm², for the two new faces together.", "The slab's two sides differ, so its energy and stress are their means, and any pair of numbers is in the order of the terminations.", "The slab is bare and stoichiometric. A learned potential (PET-OMat) chose its cut."], "caution": "Some of these results are doubtful; see the notes after them.", "structure": {"cell": {"a": 4.113, "c": 50.026}, "sites": [["Zn", "3a", 0, 0, 0], ["In", "3a", 0, 0, 0.2001], ["In", "3a", 0, 0, 0.3966], ["In", "3a", 0, 0, 0.6015], ["In", "3a", 0, 0, 0.7983], ["P", "3a", 0, 0, 0.0461], ["P", "3a", 0, 0, 0.2513], ["P", "3a", 0, 0, 0.4478], ["P", "3a", 0, 0, 0.8495], ["S", "3a", 0, 0, 0.6516]], "relaxed_in": "r²SCAN+rVV10", "starting_structure": "a calculated one, made by putting other elements into a structure from the Materials Project or the Crystallography Open Database and relaxing it with the learned potential PET-OMat", "slab": {"atoms": 100, "thickness_A": 17.1, "surface_cell": {"a": 8.23, "b": 17.34, "gamma": 90.0}}}, "values": {"mean_surface_energy_J_per_m2": null, "ionisation_energy_eV": null, "electron_affinity_eV": null}, "ground_state": {"method": "r²SCAN+rVV10", "program": "dft", "energy_above_hull_meV_per_atom": 38, "magnetic_order": "none"}, "notes_on_the_results": {"notes": ["As cut, the slab has an electric field inside, from a polar cut or from charge that passes between its sides, and it wasn't relaxed. Another termination of this face needn't have one. Such a field tilts a slab's levels, and makes its energy depend on its thickness. So its figures are unreliable, and none is given as a value.", "The remaining notes are on the crystal's structure and ground state.", "At its size, the gap in r²SCAN+rVV10 is typically 20 to 40% too narrow, by our tests, and can be under half the real one."], "on_the_method": {"known_error": "None applies, since it gives no value."}}, "run_times": {"this_property": ["The learned potential PET-OMat, first guess at the structure, which DFT may not use (10 atoms): 7 s on 4 vCPUs (AMD EPYC).", "The learned potential PET-OMat, screening and relaxations of candidate slabs, 4 runs (at most 128 atoms): from 41 s (1 face) to 7.3 min (14 faces) on 16 vCPUs, summing to 12 min.", "r²SCAN+rVV10 relaxation in a fixed cell, 4 runs (cell with vacuum): from 44 s (50 atoms, 8 k-points, 4 steps) to 99 s (80 atoms, 8 k-points, 6 steps) on 16 vCPUs (AMD EPYC), summing to 4.7 min.", "r²SCAN+rVV10 single point, 24 runs: from 11 s (20 atoms, 80 k-points) to 8.3 min (100 atoms, 28 k-points, cell with vacuum) on 16 vCPUs (AMD EPYC), summing to 58 min.", "r²SCAN+rVV10 single point (10 atoms, 136 k-points): 27 s on 4 vCPUs (AMD EPYC).", "r²SCAN+rVV10 single point with band energies, 2 runs (80 atoms, cell with vacuum): 2.4 min (7 k-points, bands at 15 k-points) and 2.7 min (8 k-points, bands at 17 k-points) on 16 vCPUs (AMD EPYC).", "r²SCAN+rVV10 single point with band energies (10 atoms, 100 k-points, bands at 1 k-point): 11 s on 4 vCPUs (AMD EPYC).", "HSE06 single point, 3 runs: from 20 s (10 atoms, 100 k-points) to 2.7 min (50 atoms, 4 k-points, cell with vacuum) on 16 vCPUs (AMD EPYC), summing to 5.1 min.", "Together these used 23 vCPU-hours.", "These runs were for 8 cuts of its faces together."]}}